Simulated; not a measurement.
{"formula": "Ac2PH2Cl", "space_group": "P-3m1", "property": "relaxed structure and formation energy", "method": {"name": "r²SCAN", "program": "dft", "known_error": "On compounds other than oxides and halides in our tests, it missed measured formation enthalpies by 0.06 eV per atom and volumes by 1.6% on average."}, "notes": ["A learned potential took the relaxation's first steps, and DFT finished it. No distortion of lower symmetry was looked for, except any that an order of spins or orbitals brings, so the crystal may be unstable against one.", "The values with spin–orbit coupling rest on a further run, with no atom moved. All the others leave it out.", "The hull is built from a list of measured and predicted phases of these elements, in the same method. Most of those were relaxed by a learned potential and then loosely by DFT, which in a few left the potential's cell as it was.", "The formation energy leaves out zero-point energy, which matters with so much hydrogen.", "The formation energy is relative to fcc Ac, black P (measured enthalpies usually start from red P or else from white P, which lies higher), H₂ molecules and Cl₂ molecules.", "Our list of phases has no other structure of this formula, so none was compared.", "Actinium has no stable isotope, so this crystal is radioactive.", "The gap in r²SCAN is typically 20 to 30% too narrow, by our tests."], "structure": {"cell": {"a": 4.288, "c": 8.049}, "sites": [["Ac", "2d", "1/3", "2/3", 0.2313], ["P", "1a", 0, 0, 0], ["H", "2d", "1/3", "2/3", 0.7256], ["Cl", "1b", 0, 0, 0.5]], "relaxed_in": "r²SCAN", "before_relaxation": {"source": "a calculated one from the Alexandria database", "space_group": "P-3m1", "cell": {"a": 4.28, "c": 8.061}, "sites": [["Ac", "2d", "1/3", "2/3", 0.2292], ["P", "1a", 0, 0, 0], ["H", "2d", "1/3", "2/3", 0.7312], ["Cl", "1b", 0, 0, 0.5]]}}, "values": {"formation_energy_eV_per_atom": -1.544, "energy_above_hull_meV_per_atom": 0, "cohesive_energy_eV_per_atom": 4.28, "band_gap_eV": 1.87, "gap_is_direct": true, "least_direct_gap_eV": 1.87, "density_g_per_cm3": 6.77, "volume_Å3_per_atom": 21.36, "magnetic_order": "none", "formation_energy_with_spin_orbit_eV_per_atom": -1.539, "band_gap_with_spin_orbit_eV": 1.86, "least_direct_gap_with_spin_orbit_eV": 1.86, "dimensions_of_bonding": 3, "is_polar": false, "nearest_neighbours_Å": {"Ac–H": 2.5, "H–Cl": 3.07, "Ac–P": 3.1}, "neighbours": {"Ac": "3 H at 2.50 Å, 3 P at 3.10 Å and 3 Cl at 3.29 Å", "P": "6 Ac at 3.10 Å", "H": "3 Ac at 2.50 Å", "Cl": "6 H at 3.07 Å and 6 Ac at 3.29 Å"}, "lowest_mixture_of_other_formulas": [{"formula": "AcH2Cl", "space_group": "Pmmn", "share_of_atoms": 0.667, "formation_energy_eV_per_atom": -1.423, "structure_is_from": "Alexandria"}, {"formula": "AcP", "space_group": "Fm-3m", "share_of_atoms": 0.333, "formation_energy_eV_per_atom": -1.75, "structure_is_by_analogy": true}], "energy_above_that_mixture_meV_per_atom": -11}, "notes_on_the_results": {"notes": ["Through its 3 P, 3 H and 3 Cl, Ac shares faces with 6 Ac, edges with 6 Ac, and corners with 6 Ac.", "The relaxed crystal is itself among the listed phases, one from Alexandria.", "No moments survive from a start with parallel spins.", "The band gap is direct, at Γ."]}, "run_times": {"relaxation_and_ground_state": ["The learned potential PET-MAD, first guess at the structure, which DFT may not use (6 atoms): 12 s on 4 vCPUs (AMD EPYC).", "r²SCAN single point, 3 runs (6 atoms): from 7 s (75 k-points) to 22 s (81 k-points, spin-polarised) on 4 vCPUs (Intel Xeon), summing to 40 s.", "r²SCAN relaxation (6 atoms, 81 k-points, 7 steps): 38 s on 4 vCPUs (Intel Xeon).", "r²SCAN single point with band energies, 2 runs (6 atoms, 81 k-points): 7 s (bands at 14 k-points) and 15 s (bands at 68 k-points) on 4 vCPUs (Intel Xeon).", "r²SCAN+SOC single point with band energies (6 atoms, 75 k-points, bands at 7 k-points): 41 s on 4 vCPUs (Intel Xeon).", "Together these used 10 vCPU-minutes."]}}